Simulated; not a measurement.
{"formula": "Hf2ON2", "space_group": "P1", "property": "effective masses", "method": {"name": "r²SCAN without spin–orbit coupling or phonons, as the bare bands' conductivity masses, averaged over each edge's carriers at 300 K", "program": "The DFT code and BoltzTraP2 26.3.1", "known_error": "In our tests against HSE06 with spin–orbit coupling, r²SCAN's mean masses were 8% off for the electrons of 12 semiconductors and 13% off for the holes of nine, which were mostly too light."}, "notes": ["A carrier's mass is the harmonic mean over directions.", "The distance to the next band is the least at one k-point, among the states within 0.1 eV of the edge.", "Coordinates of k are in the reciprocal axes of the conventional cell.", "The remaining notes are on the crystal's structure and ground state.", "The gap in r²SCAN is typically 20 to 30% too narrow, by our tests."], "structure": {"cell": {"a": 8.701, "b": 8.704, "c": 8.708, "alpha": 109.4, "beta": 109.61, "gamma": 109.39}, "sites": [["Hf", "1a", 0, 0, 0], ["Hf", "1a", 0.0002, 0.494, 0.4993], ["Hf", "1a", 0.0345, 0.2881, 0.8212], ["Hf", "1a", 0.2216, 0.2517, 0.5469], ["Hf", "1a", 0.2441, 0.0434, 0.7881], ["Hf", "1a", 0.2506, 0.5458, 0.2971], ["Hf", "1a", 0.2866, 0.8199, 0.0444], ["Hf", "1a", 0.4689, 0.7771, 0.7445], ["Hf", "1a", 0.4992, 0.0698, 0.5712], ["Hf", "1a", 0.4995, 0.5714, 0.0774], ["Hf", "1a", 0.528, 0.2713, 0.3159], ["Hf", "1a", 0.7201, 0.759, 0.5461], ["Hf", "1a", 0.7373, 0.5225, 0.7868], ["Hf", "1a", 0.7524, 0.0432, 0.3021], ["Hf", "1a", 0.784, 0.328, 0.0431], ["Hf", "1a", 0.961, 0.7828, 0.26], ["O", "1a", 0.015, 0.2602, 0.0701], ["O", "1a", 0.0249, 0.7662, 0.0313], ["O", "1a", 0.2041, 0.7599, 0.7583], ["O", "1a", 0.4802, 0.4883, 0.2787], ["O", "1a", 0.5179, 0.7951, 0.014], ["O", "1a", 0.5196, 0.0628, 0.8367], ["O", "1a", 0.8026, 0.5532, 0.5655], ["O", "1a", 0.9862, 0.0443, 0.2508], ["N", "1a", 0.0223, 0.5778, 0.297], ["N", "1a", 0.2146, 0.9884, 0.5176], ["N", "1a", 0.2381, 0.5702, 0.0533], ["N", "1a", 0.262, 0.5026, 0.5294], ["N", "1a", 0.2814, 0.0784, 0.0617], ["N", "1a", 0.3012, 0.3086, 0.827], ["N", "1a", 0.4801, 0.3105, 0.5484], ["N", "1a", 0.4905, 0.8065, 0.5173], ["N", "1a", 0.5101, 0.0176, 0.3211], ["N", "1a", 0.7026, 0.5232, 0.0144], ["N", "1a", 0.7174, 0.7723, 0.8064], ["N", "1a", 0.7371, 0.2601, 0.2428], ["N", "1a", 0.7603, 0.8073, 0.334], ["N", "1a", 0.7829, 0.2935, 0.7826], ["N", "1a", 0.9773, 0.0034, 0.747], ["N", "1a", 0.9768, 0.2714, 0.5607]], "relaxed_in": "r²SCAN", "starting_structure": "a calculated one from the Materials Project"}, "values": {"electron_mass_mₑ": 0.65, "electron_masses_by_direction_mₑ": {"at 20° from [101]": 0.59, "at 16° from [11−1]": 0.67, "along [011]": 0.69}, "electron_density_of_states_mass_mₑ": 0.64, "effective_density_of_conduction_states_at_300_K_per_cm3": 1.3e+19, "conduction_bottom_at": "Γ", "distance_to_the_next_conduction_band_eV": 0.64, "hole_mass_mₑ": 1.8, "hole_masses_by_direction_mₑ": {"along [1−10]": 1.3, "normal to the ab plane": 1.5, "at 2° from [110]": 3.2}, "hole_density_of_states_mass_mₑ": 2.5, "effective_density_of_valence_states_at_300_K_per_cm3": 1e+20, "valence_top_at": "near k = (0.28, 0.42, −0.4)", "distance_to_the_next_valence_band_eV": 0.16}, "ground_state": {"method": "r²SCAN", "program": "dft", "energy_above_hull_meV_per_atom": 0, "magnetic_order": "none"}, "run_times": {"this_property": ["r²SCAN single point with band energies, 6 runs (40 atoms, 3×3×3 k-mesh): from 32 s (bands at 1 k-point) to 4.8 min (bands at 266 k-points) on 16 vCPUs (AMD EPYC), summing to 18 min.", "BoltzTraP2, band interpolation and Boltzmann transport (40 atoms, 5 bands, 576 irreducible k-points): 6 s on 4 vCPUs (AMD EPYC).", "Together these used 4.9 vCPU-hours."]}}